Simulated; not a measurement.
{"formula": "Cs2PuI4Cl2", "space_group": "C2/m", "property": "relaxed structure and formation energy", "method": {"name": "r²SCAN+U (U = 1 eV on Pu)", "program": "dft", "known_error": "On 18 oxides and halides of Np and Pu in our tests, each left out of the fit of its elements' energies, it missed measured formation enthalpies by 0.04 eV per atom on average, but, partly against estimated enthalpies, it put some halides 0.05 to 0.27 too low."}, "notes": ["A learned potential took the relaxation's first steps, and DFT finished it. No distortion of lower symmetry was looked for, except any that an order of spins or orbitals brings, so the crystal may be unstable against one.", "The values with spin–orbit coupling rest on a further run, with no atom moved and the spins started along c. All the others leave it out.", "The hull is built from a list of measured and predicted phases of these elements, in the same method. Most of those were relaxed by a learned potential and then loosely by DFT, which in a few left the potential's cell as it was.", "The energies of the metals with a U, and of O₂, F₂ and Cl₂, each have a shift that is fitted to measured formation enthalpies.", "The density takes Pu's mass number as 244.", "The formation energy is relative to bcc Cs, Pu's fitted energy, solid I₂ and Cl₂'s fitted energy.", "Our list of phases has no other structure of this formula, so none was compared.", "The moments on plutonium are the spins alone, without the orbital moment, which opposes the spin and is usually as large or larger. The real moments on plutonium, and their order, may be quite different, or they may vanish.", "Plutonium has no stable isotope, so this crystal is radioactive.", "Its gap is called direct or indirect in the zone of the magnetic cell, which is twice as large as the crystal's primitive cell and folds its bands.", "The formation energy isn't corrected for spin–orbit coupling.", "In our tests on NpO₂ and PuO₂, the gap in r²SCAN+U was 0.9 to 1.4 eV too narrow (against the measured gaps in McCleskey et al., J. Appl. Phys. 113, 013515, 2013).", "r²SCAN+U can choose the wrong magnetic order, or give one to a crystal that really has none."], "caution": "Some of these results are doubtful; see the notes after them.", "values": {"formation_energy_eV_per_atom": -1.724, "energy_above_hull_meV_per_atom": 43, "band_gap_eV": 0.86, "gap_is_direct": false, "least_direct_gap_eV": 0.87, "density_g_per_cm3": 4.64, "volume_Å3_per_atom": 43.24, "magnetic_order": "antiferromagnetic", "kind_of_order_is_decided_in_this_method": true, "net_moment_μB_per_formula_unit": 0.0, "band_gap_with_spin_orbit_eV": 0.93, "dimensions_of_bonding": 3, "is_polar": false, "nearest_neighbours_Å": {"Pu–Cl": 2.59, "Pu–I": 3.02, "Cs–Cl": 3.59}, "neighbours": {"Cs": "3 Cl (1 at 3.59 and 2 at 4.17 Å) and 8 I at 4.01 to 4.17 Å", "Pu": "2 Cl at 2.59 Å (180° apart) and 4 I at 3.02 Å [PuCl₂I₄ octahedron]", "I": "1 Pu at 3.02 Å and 4 Cs at 4.01 to 4.17 Å", "Cl": "1 Pu at 2.59 Å and 3 Cs (1 at 3.59 and 2 at 4.17 Å)"}, "lowest_mixture_of_other_formulas": [{"formula": "PuCl3", "space_group": "P6_3/m", "share_of_atoms": 0.296, "formation_energy_eV_per_atom": -2.461, "structure_is_from": "the Materials Project"}, {"formula": "Cs2PuI5", "space_group": "Pnma", "share_of_atoms": 0.296, "formation_energy_eV_per_atom": -1.673, "structure_is_from": "Alexandria"}, {"formula": "CsI3", "space_group": "Pnma", "share_of_atoms": 0.222, "formation_energy_eV_per_atom": -0.958, "structure_is_from": "the Materials Project"}, {"formula": "CsI", "space_group": "Pm-3m", "share_of_atoms": 0.185, "formation_energy_eV_per_atom": -1.78, "structure_is_from": "the Materials Project"}], "energy_above_that_mixture_meV_per_atom": 43}, "structure": {"cell": {"a": 13.651, "b": 8.326, "c": 6.934, "beta": 99.04}, "sites": [["Cs", "4i", 0.3394, 0, 0.7019], ["Pu", "2a", 0, 0, 0], ["I", "8j", 0.1006, 0.2532, 0.7894], ["Cl", "4i", 0.1465, 0, 0.286]], "relaxed_in": "r²SCAN+U (U = 1 eV on Pu)", "before_relaxation": {"source": "a calculated one from the Alexandria database", "space_group": "C2/m", "cell": {"a": 13.865, "b": 8.5, "c": 7.019, "beta": 99.28}, "sites": [["Cs", "4i", 0.3359, 0, 0.7086], ["Pu", "2a", 0, 0, 0], ["I", "8j", 0.0973, 0.2533, 0.7957], ["Cl", "4i", 0.1479, 0, 0.2748]]}}, "notes_on_the_results": {"notes": ["Occupations of the f shells' natural orbitals, out of 1 for each spin, with U = 1 eV on Pu: Pu, majority 0.99 × 4, 0.32, 0.22, 0.11 and minority 0.11, 0.09, 0.08, 0.03 × 3, 0.00. These 5f orbitals are found without spin–orbit coupling, which would mix them, so the real states are combinations of them.", "The electrons with a U may settle in several states, and this is the lowest that a search found in this cell."]}, "run_times": {"relaxation_and_ground_state": ["The learned potential PET-OMat, first guess at the structure, which DFT may not use (9 atoms): 10 s on 4 vCPUs (Intel Xeon).", "r²SCAN+U single point, 11 runs (spin-polarised): from 50 s (9 atoms, 30 k-points, light settings) to 1.8 min (9 atoms, 30 k-points) on 4 vCPUs (Intel Xeon), summing to 13 min.", "r²SCAN+U single point, 3 runs (spin-polarised): from 38 s (18 atoms, 24 k-points, light settings) to 84 s (9 atoms, 144 k-points) on 16 vCPUs (Intel Xeon), summing to 2.8 min.", "r²SCAN+U search for the lowest filling of the orbitals, 2 runs (spin-polarised, light settings): 58 s (18 atoms, 4 k-points) and 3.7 min (9 atoms, 9 k-points) on 4 vCPUs (Intel Xeon).", "r²SCAN+U relaxation, 4 runs (spin-polarised): from 42 s (9 atoms, 120 k-points, 2 steps) to 4.2 min (18 atoms, 72 k-points, 2 steps) on 16 vCPUs, summing to 10 min.", "r²SCAN+U single point with band energies, 3 runs (18 atoms, spin-polarised): from 71 s (72 k-points, bands at 39 k-points) to 2.3 min (18 k-points, bands at 14 k-points) on 16 vCPUs, summing to 5.3 min.", "r²SCAN+U+SOC single point with band energies (18 atoms, 18 k-points, bands at 14 k-points): 4.8 min on 16 vCPUs (AMD EPYC).", "Together these used 7.3 vCPU-hours."]}}